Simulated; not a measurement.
{"formula": "YZnPO", "space_group": "P4/nmm", "property": "effective masses", "method": {"name": "r²SCAN without spin–orbit coupling or phonons, as the bare bands' conductivity masses, averaged over each edge's carriers at 300 K", "program": "The DFT code and BoltzTraP2 26.3.1", "known_error": "In our tests against HSE06 with spin–orbit coupling, r²SCAN's mean masses were 8% off for the electrons of 12 semiconductors and 13% off for the holes of nine, which were mostly too light."}, "notes": ["A carrier's mass is the harmonic mean over directions.", "The distance to the next band is the least at one k-point, among the states within 0.1 eV of the edge.", "The remaining notes are on the crystal's structure and ground state.", "The gap in r²SCAN is typically 20 to 30% too narrow, by our tests."], "structure": {"origin_choice": 2, "cell": {"a": 3.882, "c": 8.668}, "sites": [["Y", "2c", 0.25, 0.25, 0.3727], ["Zn", "2a", 0.75, 0.25, 0], ["P", "2c", 0.25, 0.25, 0.8266], ["O", "2b", 0.75, 0.25, 0.5]], "relaxed_in": "r²SCAN", "starting_structure": "a calculated one from the Alexandria database"}, "values": {"electron_mass_mₑ": 0.33, "electron_masses_by_direction_mₑ": {"in the ab plane": 0.24, "along c": 1.1}, "electron_density_of_states_mass_mₑ": 0.38, "effective_density_of_conduction_states_at_300_K_per_cm3": 5.9e+18, "conduction_bottom_at": "Γ", "distance_to_the_next_conduction_band_eV": 0.08, "hole_mass_mₑ": 0.47, "hole_masses_by_direction_mₑ": {"in the ab plane": 0.34, "along c": 2.1}, "hole_density_of_states_mass_mₑ": 2.6, "effective_density_of_valence_states_at_300_K_per_cm3": 1e+20, "valence_top_at": "Γ", "distance_to_the_next_valence_band_eV": 0.0}, "ground_state": {"method": "r²SCAN", "program": "dft", "energy_above_hull_meV_per_atom": 37, "magnetic_order": "none"}, "notes_on_the_results": {"notes": ["Two bands meet at the valence top, to within 5 meV.", "The remaining notes are on the crystal's structure and ground state.", "The crystal lies 37 meV per atom above another structure of this formula, one from the Materials Project in space group R-3m."]}, "run_times": {"this_property": ["r²SCAN single point with band energies, 3 runs (8 atoms, 72 k-points): from 6 s (bands at 1 k-point) to 18 s (bands at 155 k-points) on 4 vCPUs (AMD EPYC), summing to 34 s.", "r²SCAN single point with band energies, 4 runs (8 atoms, 72 k-points): from 6 s (bands at 249 k-points) to 11 s (bands at 320 k-points) on 16 vCPUs (AMD EPYC), summing to 32 s.", "BoltzTraP2, band interpolation and Boltzmann transport (8 atoms, 5 bands, 680 irreducible k-points): 21 s on 4 vCPUs (AMD EPYC).", "Together these used 12 vCPU-minutes."]}}